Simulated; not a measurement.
{"material": "amorphous Si₆₆Al₁₂P₁₂Y₁₀ oxide", "family": "silicate glasses and oxynitrides", "design": {"base": "Si", "second": "Al", "second_percent": 12, "third": "Y", "third_percent": 10, "fourth": "P", "fourth_percent": 12, "nitrogen": 0}, "nominal_atomic_percent": {"Al": 4.07, "O": 66.1, "P": 4.07, "Si": 22.37, "Y": 3.39}, "method": "One cell of this glass, which learned potentials quenched from the melt and DFT then relaxed. One cell's values scatter about the glass's. Springs kept the hot anions from pairing. So fast a quench leaves more disorder than a real glass has, and the composition may really crystallise or unmix. VASP then calculated the cells in r²SCAN+rVV10 at one k-point, without spin. A learned potential proposes how the ions follow a strain or a field, and directions in which it slides are pinned. That can leave one cell's modulus a fifth too high. The moduli are Voigt's averages, an upper bound. Neighbours are counted within 1.32 times the cation's usual distance to its three nearest anions, and their means are over the cations. The mean bond length averages each kind of bond's median. The formation energy is from the elements' crystals and molecules, with no correction. The electrons' responses are plain r²SCAN's. The spectrum is of independent electrons on a finer mesh, with the empty bands raised by HSE06's shift. Tauc's line is fitted where α is 30,000 to 200,000 per cm, and no gap is given where it ends well below the cells' lowest transitions. The index is at 633 nm, from ε∞ in a finite field, with that spectrum's dispersion.", "check_against_measurements": {"summary": "Against measurements on dense films and bulk glasses of oxides and oxynitrides, this method's mean error, and its root-mean-square error in a change, were: density 1% low and 5% (45 cases); Young's modulus 18% low and 21% (29 cases); index 1% high and 3% (34 cases); dielectric constant κ 3% low and 37% (76 cases); Tauc gap 13% low and 23% (31 cases, and 1 with no value). Over amorphous materials of all sorts, they were 1% high and 2% for 50 bond lengths, and 1% high and 13% for 53 coordination numbers. No formation energy or thermal conductivity was compared.", "properties": {"density": {"bar": "met", "least_change_taken_as_resolved": "12%"}, "Young's modulus": {"bar": "missed, with an error in a change of 21% (23% among films), against a bar of 11% and 64% for predicting no change", "least_change_taken_as_resolved": "26%"}, "refractive index": {"bar": "missed, with an error in a change of 4.1% among films, against a bar of 3.5% and 19% for predicting no change", "least_change_taken_as_resolved": "7%"}, "dielectric constant κ": {"bar": "missed, with an error in a change of 37% (45% among films), against a bar of 15% and 90% for predicting no change", "least_change_taken_as_resolved": "57%"}, "Tauc gap": {"bar": "missed, with an error in a change of 23%, against a bar of 9% and 39% for predicting no change", "least_change_taken_as_resolved": "26%"}, "mean bond length": {"bar": "missed, with an error in a change of 2.7% among films, against a bar of 2% and 22% for predicting no change", "least_change_taken_as_resolved": "4%"}, "mean coordination number": {"bar": "missed, with an error in a change of 13% (15% among films), against a bar of 10% and 69% for predicting no change", "least_change_taken_as_resolved": "17%"}}}, "atoms_in_the_cell": {"Al": 4, "O": 68, "P": 4, "Si": 23, "Y": 4}, "density_g_per_cm3": 2.655, "mean_coordination": 4.229, "mean_bond_length_angstrom": 1.734, "formation_energy_ev_per_atom": -3.016, "failures": ["It gave no elastic constants. They came out unstable, which this method's noise can cause."], "structure_from_the_learned_potential": {"cubic_cell_side_angstrom": 11.37, "positions_angstrom": {"Al": [[11.307, 2.357, 6.283], [9.805, 9.32, 9.311], [3.266, 6.345, 1.226], [5.98, 5.472, 2.426]], "O": [[11.304, 3.827, 5.255], [3.752, 5.479, 5.297], [4.211, 7.722, 0.784], [5.547, 6.114, 7.202], [10.081, 7.621, 9.86], [3.788, 1.798, 8.096], [2.503, 9.855, 8.423], [2.604, 0.135, 6.378], [9.081, 1.093, 9.138], [5.024, 3.16, 10.261], [9.065, 5.042, 4.558], [2.465, 2.795, 10.131], [9.788, 5.134, 8.97], [5.749, 5.515, 9.636], [10.416, 9.596, 4.967], [10.81, 4.491, 2.742], [4.356, 0.647, 10.245], [7.098, 7.289, 8.657], [0.416, 6.182, 8.03], [10.52, 7.582, 2.298], [4.222, 3.243, 3.972], [1.696, 6.752, 1.766], [10.003, 2.956, 7.357], [3.329, 10.187, 1.283], [8.18, 5.415, 10.803], [0.859, 9.118, 1.067], [11.053, 7.144, 5.245], [8.03, 3.471, 9.026], [6.476, 4.44, 3.722], [1.695, 10.878, 10.751], [1.316, 0.781, 8.552], [1.573, 2.586, 6.798], [10.381, 0.22, 3.257], [6.597, 1.953, 4.613], [5.346, 10.45, 8.445], [5.992, 11.278, 6.077], [11.332, 9.928, 8.956], [7.675, 1.707, 7.006], [8.489, 5.86, 2.271], [5.926, 4.826, 0.825], [0.401, 5.761, 10.63], [7.503, 8.221, 0.93], [7.823, 8.981, 3.318], [1.17, 8.611, 3.628], [9.667, 3.455, 10.929], [1.906, 4.573, 3.622], [0.738, 2.239, 3.418], [8.435, 0.051, 5.058], [4.098, 5.531, 2.629], [8.762, 9.209, 7.956], [3.478, 4.705, 7.865], [3.547, 5.273, 11.159], [6.592, 8.8, 6.603], [1.312, 0.213, 1.917], [10.774, 1.831, 1.208], [5.7, 9.508, 2.046], [5.486, 3.758, 6.176], [8.578, 7.025, 6.409], [10.851, 0.779, 5.779], [5.227, 9.793, 10.841], [6.222, 7.172, 2.842], [1.439, 9.076, 6.148], [9.036, 10.257, 10.583], [8.384, 1.302, 0.325], [6.778, 0.228, 10.059], [4.095, 9.4, 6.366], [8.694, 3.235, 2.157], [4.55, 7.653, 8.978]], "P": [[5.626, 6.716, 8.653], [8.85, 4.386, 9.978], [5.403, 10.958, 9.878], [6.845, 8.467, 2.286]], "Si": [[9.345, 2.47, 0.884], [4.553, 9.248, 0.892], [0.735, 7.947, 2.2], [2.356, 1.357, 7.432], [7.819, 8.07, 7.378], [5.075, 4.68, 10.869], [3.469, 4.69, 3.908], [5.741, 3.326, 4.619], [8.393, 0.323, 10.402], [10.964, 6.328, 9.397], [1.776, 10.431, 0.907], [0.383, 8.594, 5.044], [3.854, 2.177, 9.687], [4.487, 4.961, 6.673], [9.176, 4.584, 3.0], [5.518, 9.957, 6.849], [0.515, 3.807, 3.736], [1.32, 10.672, 9.203], [0.111, 1.1, 2.466], [8.732, 2.255, 8.069], [2.632, 9.931, 6.807], [7.201, 0.893, 5.672], [10.025, 11.197, 4.799]], "Y": [[2.086, 4.79, 9.454], [9.042, 7.34, 4.155], [10.253, 5.429, 6.478], [9.246, 7.053, 0.584]]}}, "structure_relaxed_by_dft": {"cubic_cell_side_angstrom": 11.323, "positions_angstrom": {"Al": [[11.282, 2.35, 6.243], [9.766, 9.292, 9.269], [3.288, 6.297, 1.239], [6.066, 5.484, 2.432]], "O": [[11.235, 3.811, 5.208], [3.733, 5.464, 5.298], [4.266, 7.645, 0.788], [5.525, 6.106, 7.199], [10.033, 7.599, 9.811], [3.817, 1.789, 8.038], [2.485, 9.836, 8.383], [2.621, 0.135, 6.318], [9.079, 1.074, 9.122], [5.052, 3.122, 10.224], [9.012, 5.058, 4.525], [2.485, 2.748, 10.095], [9.768, 5.098, 8.943], [5.726, 5.497, 9.613], [10.349, 9.544, 4.93], [10.746, 4.505, 2.702], [4.351, 0.607, 10.179], [7.052, 7.298, 8.656], [0.414, 6.173, 7.981], [10.447, 7.51, 2.27], [4.204, 3.23, 3.975], [1.71, 6.724, 1.743], [9.988, 2.933, 7.335], [3.282, 10.088, 1.223], [8.128, 5.421, 10.725], [0.804, 9.059, 1.006], [10.999, 7.104, 5.202], [7.998, 3.451, 8.989], [6.474, 4.423, 3.733], [1.639, 10.889, 10.692], [1.319, 0.82, 8.467], [1.609, 2.6, 6.707], [10.305, 0.239, 3.236], [6.573, 1.938, 4.601], [5.317, 10.338, 8.411], [5.944, 11.227, 6.068], [11.264, 9.932, 8.876], [7.643, 1.691, 6.999], [8.354, 5.807, 2.22], [5.943, 4.8, 0.844], [0.409, 5.739, 10.595], [7.402, 8.212, 0.96], [7.81, 9.03, 3.312], [1.142, 8.584, 3.575], [9.596, 3.455, 10.908], [1.906, 4.575, 3.592], [0.731, 2.248, 3.366], [8.389, 0.035, 5.058], [4.135, 5.524, 2.637], [8.706, 9.204, 7.927], [3.475, 4.677, 7.873], [3.547, 5.207, 11.143], [6.566, 8.742, 6.541], [1.295, 0.171, 1.927], [10.728, 1.801, 1.164], [5.631, 9.491, 2.101], [5.476, 3.745, 6.177], [8.553, 6.989, 6.412], [10.821, 0.77, 5.751], [5.256, 9.742, 10.821], [6.24, 7.183, 2.94], [1.414, 9.047, 6.109], [9.009, 10.186, 10.579], [8.313, 1.282, 0.336], [6.77, 0.198, 9.962], [4.065, 9.32, 6.32], [8.653, 3.189, 2.179], [4.511, 7.628, 8.973]], "P": [[5.592, 6.7, 8.648], [8.807, 4.376, 9.936], [5.399, 10.877, 9.825], [6.799, 8.484, 2.337]], "Si": [[9.289, 2.443, 0.886], [4.545, 9.186, 0.891], [0.708, 7.894, 2.156], [2.386, 1.372, 7.358], [7.782, 8.044, 7.36], [5.083, 4.638, 10.847], [3.471, 4.688, 3.894], [5.725, 3.312, 4.617], [8.365, 0.3, 10.371], [10.932, 6.312, 9.357], [1.733, 10.372, 0.872], [0.372, 8.554, 5.001], [3.88, 2.149, 9.636], [4.473, 4.944, 6.669], [9.109, 4.572, 2.975], [5.482, 9.886, 6.806], [0.507, 3.816, 3.691], [1.299, 10.673, 9.14], [0.103, 1.09, 2.439], [8.716, 2.231, 8.049], [2.617, 9.887, 6.762], [7.159, 0.88, 5.667], [9.973, 11.151, 4.778]], "Y": [[2.079, 4.742, 9.455], [8.971, 7.346, 4.161], [10.216, 5.404, 6.448], [9.134, 7.07, 0.56]]}}, "run_times": ["melt and quench on the learned potential PET-MAD-S 1.6, 6 runs (98 to 104 atoms): 3,585 to 5,702 s each on 4 vCPUs (AMD EPYC, Intel Xeon).", "r²SCAN+rVV10 relaxation in VASP, 6 runs (98 to 104 atoms): 243 to 641 s each on 16 vCPUs (AMD EPYC, Intel Xeon).", "r²SCAN response to a field in VASP, 4 runs (100 to 104 atoms): 834 to 1,416 s each on 16 vCPUs (AMD EPYC, Intel Xeon).", "r²SCAN+rVV10 force constants in VASP, 4 runs (100 to 104 atoms): 416 to 801 s each on 16 vCPUs (AMD EPYC, Intel Xeon).", "r²SCAN+rVV10 elastic constants in VASP, 5 runs (98 to 104 atoms): 675 to 1,684 s each on 16 vCPUs (AMD EPYC, Intel Xeon).", "HSE06 levels in VASP, 4 runs (100 to 104 atoms): 197 to 230 s each on 16 vCPUs (AMD EPYC).", "r²SCAN optical spectrum in VASP, 4 runs (100 to 104 atoms): 463 to 873 s each on 16 vCPUs (AMD EPYC).", "r²SCAN response to a field in VASP (again, by damped steps, as the Born charges had missed their sum rule) (103 atoms): 3,661 s on 16 vCPUs (AMD EPYC).", "r²SCAN+rVV10 elastic constants in VASP, with no result: 1,055 s on 16 vCPUs (AMD EPYC)."]}